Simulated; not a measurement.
{"formula": "La2ScIr4As3", "space_group": "P-4m2", "property": "orbital make-up of the electronic states", "method": {"name": "r²SCAN, with Löwdin's projections of the states", "program": "our DFT code", "known_error": "In our tests on 61 crystals, our DFT code and VASP agreed within 0.05 eV on a centre and 1 point on a share nine times in ten, but another choice of orbitals often changes a share by 10 to 60% of itself, and typically moves a centre by 0.1 eV, or by 0.3 for an early metal's d and 0.7 for a metal's p."}, "notes": ["Our DFT code projects the states on free atoms' orbitals, made orthogonal by Löwdin's method, and our own script averages over energy, so counts and shares are approximate.", "A shell's centre is the mean energy of the middle 80% of its filled states, over all its element's atoms, and its marks are the means around their 10% and 90% points. Its count includes its share of the bonds, so a formally empty shell has one too.", "Energies are from the Fermi level, and states are counted down to −12 eV, or −17 for La 5d, Sc 3d, As 4s and As 4p. A shell may have gaps between its marks, so its centre is a mean and needn't be a level. Weight in a distant band can pull a mark far out, and the centre too.", "Densities of states are of both spins, and are converged to about 5%, except beside narrow peaks and in dips. Those at the Fermi level are averaged over about 0.1 eV, so beside a steep edge they take in its tail.", "The rest of the states lies in shells that aren't named, such as most elements' outer s, or in no orbital, as between the atoms. Most metals' empty p shells aren't projected on, so their neighbours' counts and shares take in part of that weight.", "The d shells of La and Sc are wide enough to take in part of the neighbours' states, so their weight in the filled states and at the Fermi level can be too high.", "The f shell of La is empty in the free atom, so its count is mixed in from other states, and its weight in the filled states and at the Fermi level depends much on the projection.", "These states are calculated without spin–orbit coupling, which would split Ir 5d."], "values": {"filled_shells": {"La 5d": {"electrons_per_atom": 2.2, "centre_eV": -3.04, "lower_mark_eV": -8.3, "upper_mark_eV": -0.5}, "La 4f": {"electrons_per_atom": 0.2, "centre_eV": -2.07, "lower_mark_eV": -4.9, "upper_mark_eV": -0.3}, "Sc 3d": {"electrons_per_atom": 1.9, "centre_eV": -2.76, "lower_mark_eV": -6.0, "upper_mark_eV": -0.5}, "Ir 5d": {"electrons_per_atom": 8.0, "centre_eV": -3.13, "lower_mark_eV": -5.5, "upper_mark_eV": -1.4}, "As 4s": {"electrons_per_atom": 1.5, "centre_eV": -12.38, "lower_mark_eV": -13.0, "upper_mark_eV": -7.2}, "As 4p": {"electrons_per_atom": 3.5, "centre_eV": -4.86, "lower_mark_eV": -6.8, "upper_mark_eV": -1.3}}, "states_at_the_fermi_level_per_eV_per_atom": 0.45, "mean_states_per_eV_per_atom_in_ranges_from_the_fermi_level": {"−1.5 to 0 eV": 0.51, "−0.3 to 0 eV": 0.39, "0 to 0.3 eV": 0.49, "0 to 1.5 eV": 0.53}, "shares_at_the_fermi_level_percent": {"Ir 5d": 28, "La 5d": 27, "Sc 3d": 14, "As 4p": 13, "La 4f": 4, "As 4s": 2, "the rest": 12}, "states_at_the_fermi_level_per_eV_per_atom_of_its_element": {"La 5d": 0.6, "La 4f": 0.091, "Sc 3d": 0.63, "Ir 5d": 0.31, "As 4s": 0.025, "As 4p": 0.2}}, "structure": {"cell": {"a": 4.15, "c": 11.075}, "sites": [["La", "2g", 0, 0.5, 0.2625], ["Sc", "1a", 0, 0, 0], ["Ir", "1c", 0.5, 0.5, 0.5], ["Ir", "1d", 0, 0, 0.5], ["Ir", "2g", 0, 0.5, 0.8517], ["As", "1b", 0.5, 0.5, 0], ["As", "2g", 0, 0.5, 0.6297]], "relaxed_in": "r²SCAN", "starting_structure": "a calculated one from the Alexandria database"}, "ground_state": {"method": "r²SCAN", "program": "our DFT code", "energy_above_hull_meV_per_atom": 134, "magnetic_order": "none"}, "notes_on_the_results": {"notes": ["Within 1.5 eV of the Fermi level the density of states, per eV and atom and averaged over about 0.1 eV, is highest (0.72) at −0.90 eV. Within 1.5 eV of the Fermi level it is lowest (0.36) at −0.40 eV."]}, "run_times": {"this_property": ["Our DFT code, r²SCAN single point with density of states (10 atoms, 324 k-points, 1,536-point k-mesh for the density of states): 38 s on 16 vCPUs (AMD EPYC)."]}}